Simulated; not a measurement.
{"film": "Ru", "face": "Ru(10-11)", "precursor": "RuCp2", "co_reactants": ["HCOOH"], "abbreviations": {"CpH": "cyclopentadiene, C5H6", "Cp": "cyclopentadienyl, C5H5"}, "about": "A calculated cycle of thermal atomic layer deposition (ALD), in growth on one face of the film itself, so it says nothing of nucleation on another material. Its values are calculated, and use a measurement only where they say so. The precursor and the process may never have been tried, and volatility wasn't calculated. * marks an adsorbed species, (g) a gas and (s) a solid. Formulas show which atoms are joined, and no multiple bonds.", "caveat": "In rev-vdW-DF2's tests of this slab with Cl, CO and an adatom, a finer k-mesh than the energies' moved an energy of adsorption by up to 0.02 eV (1.0%), a wider cell (where the site was the same) by 0.008 eV (0.4%), and more held layers by 0.09 eV (4.8%), where the percentages are of those energies' mean size.", "series": ["Thermal ALD on Ru(10-11) with HCOOH, in which the metal's precursor changes", "Thermal ALD on Ru(10-11) from RuCp2, in which the co-reactant changes", "Thermal ALD from RuCp2 and HCOOH, in which the film or its face changes"], "conditions": "RuCp2 at 10 Pa for 2 s, then HCOOH at 100 Pa for 10 s, each followed by 5 s in vacuum.", "method": {"slab": "The slab was cut from the crystal at rev-vdW-DF2's lattice (a = 2.711, c = 4.276 Å), and is 6.5 Å thick, with its lowest 50% of atoms held. In rev-vdW-DF2 its surface energy is 10% above that of the lowest face that was tried, (0001).", "dft": "Plane-wave PAW DFT in our DFT code. Each adsorbed fragment and each step was calculated alone on a slab about 11 to 14 Å wide. Learned potentials proposed poses and paths, and rev-vdW-DF2 gave the structures and the adsorbates' harmonic vibrations. r²SCAN+rVV10, optB88-vdW and RPBE are single points on those. optB88-vdW is close kin to rev-vdW-DF2, so their agreement shows little. RPBE has no dispersion, and can leave a molecule unbound on those structures, which acts as a false barrier to its landing, so its kinetics means little for bulky precursors.", "network": "The steps were listed by rule: the loss of each ligand, the scissions of small fragments, chosen transfers of H and of ligands, and the ways to volatile products. A step outside that list may be faster. A metal complex or silane that any of our cycles doses is taken only in the pose in which it lands, even where a step makes it on the face. Some have a form that is lower by 0.2 to about 2 eV, so such a step can be far too slow. A larger ligand breaks down only by the one or two routes that a rough search with the learned potential PET-MAD found easiest, and takes H in one order. That choice matters: for one Ru precursor, adding other cycles' carbon fragments cut the growth 7 to 600 times, and the precursor's own deposition thousands of times.", "rates": "Harmonic transition-state theory, on the adsorbates' own modes less a saddle's lowest, with those under 50 cm⁻¹ raised to that, and ideal gases with their full entropy. There's no tunnelling, and equivalent paths count once. Diffusion and a molecule's landing in its adsorbed state are assumed to have no barrier. An atom joins or leaves a solid, with no barrier, as a bare adatom. On a flat face a lone one usually lies well above the solid, so the last ligand may leave more easily at a real step or island. A metal atom can also do so with one of the face's O, as at a kink, and in a further run with one halogen. Either can give etching, which may or may not be real. Where DFT's layers of a compound film's own elements, or of Al or Zn, gather into islands, atoms also pass straight between those and the solids, which can speed etching as well as growth, though a step's values are a lone adatom's. Other atoms first have to leave theirs.", "simulation": "Our own mean-field rate equations, with 15 sites a nm² and nothing fitted to measurements, ran from the clean face for up to 100 cycles. Residues can go on building up for thousands, so even a growth that isn't marked as still changing may later fall, or stop. By-products never return, one with a metal, Si or B but no C or H leaves no faster than its vapour pressure in that functional allows (where it isn't also a reactant, and the calculated solids and 100 Pa of O2 can make it up; RPBE's is often many powers of ten above the others', and can give false etching), and the face keeps its structure. In a cycle, residues stay on top and block the face, and a solid that their chemical potentials favour is only noted. The precursor was also run by itself, on the steps that all its cycles on this face share, and once more with its metal's carbides, nitrides, oxides and phosphides free to grow and one atomic layer of the film within reach. Any carbon of its own can also become graphite, with no barrier, in a third such run, and in no other. In those three its own O, and its N except on a nitride, are crowded as its other fragments are. No other solid has a surface of its own, so the model can miss the growth of an oxide that ends a real window. The cycles ended sooner only where they repeated exactly, or were very slow to integrate. Any others are marked as still changing if their deposit varied by over 5% plus 0.005 atoms a nm² in the last 30, unless they swing. A swing's mean can depend on the time steps. Bare foreign adatoms that are under 1e-20 a site name no solid, unless the face also holds islands of them, or bare carbon chains.", "crowding": "A fragment's binding weakens as in DFT's layers of it, or of one with the same two or more atoms other than H, and steeply beyond the densest, which a small cell can make too sharp for a large ligand. Any other, and NH3, is raised by the layer's spreading pressure times its van der Waals footprint, and if it's volatile by at most its binding. Any attraction in DFT's layers is left out, unless single atoms gather into islands. A gas with a calculated vapour pressure counts as volatile above 1e-4 Pa, a sharp switch that can itself start or stop the growth. Only this cycle's own layers lend their curves, so another cycle on this face may crowd the same fragment differently. A molecule that may lie on top of the layer takes almost no room, so one that evaporates slowly can pile up past a layer. A metal complex's saddle is raised as its reactants are, and any other by the mean of its two sides. There are no hydrogen bonds between unlike species, so NH3 and H2O are hindered too much. In 5678 of our rev-vdW-DF2 calculations of a fragment or a saddle in a layer of another, made after this rule was chosen, the mean rise was 0.52 eV, and 0.80 eV by this rule, whose mean error was 0.50 eV (77% of the rises' mean size). 40% of those layers were of O, CO, Cl or F, and 75% on pure metals. A full layer can jam, since a step's products need their whole size in it, which can give a false lack of growth. Growth can be very sensitive to those sizes: making one residue 7% smaller cut one cycle's a hundredfold, and giving fragments that differ only in H their own sizes, in place of one, moved some onsets by over 200 K, in several functionals alike. The model also assumes that H crowds only H, that bare metal atoms crowd only each other, that a co-reactant's own O, N, halogen, Si, B, Al or Zn species crowd only each other (but for O beside a halide or oxide precursor), and that all the rest crowd each other. In DFT's layers those groups do crowd each other. The assumption stands in for a real layer's defects and for reactions on top of it, so the groups' amounts can add up to more than a real face holds. One further run has a single group. Where a layer was calculated in two cells, and its lone fragment binds more strongly in the wider one than in the narrower, that gain is left out, as is any smaller repulsion."}, "checks_against_measurements": ["This model missed our pass mark against published processes (70% of each outcome right, and temperatures within 50 K, better than guessing their median and 75% in order). So did an earlier version, whose cases guided its changes. It ran at its own doses, on flat faces, and is fitted to no case, but wasn't built blind to any. Growth counted, self-limited or not, at any temperature that the paper tried, unless one foreign solid stayed favoured. The figures are rev-vdW-DF2's. Its new cases are too few for a pass. Of 6 processes that grew the metal, it grew it in 3, but all of those are just old cases with one more dose. In 6 that grew an oxide or a nitride, it grew no metal, but nothing else either. For 7 precursors, its temperatures of decomposition were a mean 219 K from the published ones (42% of the absolute temperature; +162 K with its sign), or 120 K (23%; +40 K) if their carbon can become graphite, against 85 K for guessing their median. Many of the published ones are only upper bounds, and one is disputed. On the old cases, which are no test of the changes, it grew the metal in 19 of the 24 that did (RPBE in 4, and rev-vdW-DF2 in 2 if every adsorbate crowds every other), and wrongly in 3 of the 11 that didn't. It was off by 78 K (16%; +58 K) in 18 lowest reported temperatures of growth, against 47 K for guessing, and by 267 K (50%; +255 K) in 8 of decomposition, or 126 K (24%; +37 K) with graphite, against 86 K. Temperatures outside 50 to 650 °C count as those ends, and without graphite 9 of the 15 precursors didn't decompose below 650 °C. Most of the processes that grew the metal burn the ligands of Ru, Rh or Ir, and none confirms the model's growth from a chloride, or of a silicide or an aluminide.", "The model also missed our pass mark on published processes for Co, Cu, Ni, Pt, W and four nitrides, with no silicide or aluminide among them. They were listed beforehand, but the model was then changed after runs on closely related cycles, and a few weren't calculated. In rev-vdW-DF2 it grew the metal in 13 of 15 that did (7 if every adsorbate crowds every other, and 4 in RPBE), though two of those were only a Cu precursor's own decomposition. The count stayed at 13 until more of nitrogen's steps were added, which made it 14, but that came after these results had been seen, so the gain is no test. It grew the metal in just 2 of 12 more that had been set aside as poorer tests. It grew a conducting nitride in 2 of 10 that did, and only from 450 °C. Of 28 that gave an oxide, another nitride or nothing, it wrongly grew the conductor in 11 (4 with that crowding), and nothing in 14. With O₂ or O₃ as the only co-reactant, all 12 processes of Co, Cu, Ni and W really gave oxides, but it gave the metal in 7. It was off by a mean 122 K (23% of the absolute temperature; +89 K with its sign) in 11 lowest reported temperatures of growth, most of all on the nitrides, against 79 K for guessing their median. In 11 temperatures of decomposition, many only bounds and none on Cu or Ni, it was off by 264 K (51%; +264 K), or 135 K (26%; +84 K) with graphite, against 66 K. Those figures count as 650 °C the 2 that didn't grow below that, and the 7 that didn't decompose (1 with graphite).", "Against the tabulated enthalpies of 26 whole reactions of 12 precursors (halides, carbonyls and RuO₄), for each molecule of precursor, the mean absolute error was 1.57 eV (47% of the mean size) in rev-vdW-DF2, 1.59 (47%) in r²SCAN+rVV10, 1.94 (57%) in optB88-vdW and 1.76 (52%) in RPBE. Every one was too far uphill in every method, so the methods' spread doesn't show this error. VASP repeated three of them in all but RPBE, and was a further 0.05 to 0.36 eV uphill (2% to 13% of the error). In rev-vdW-DF2, 93 differences between them of over 0.3 eV (5.1 on average) were 15% off, and 95% had the right sign. So rev-vdW-DF2 missed our pass mark (0.5 eV and 15%). For 3 that burn two precursors' ligands, the mean absolute error was 5.53 eV (8.9% of the mean size) in rev-vdW-DF2, 4.46 (7.1%) in r²SCAN+rVV10, 5.67 (9.1%) in optB88-vdW and 4.88 (7.8%) in RPBE. So rev-vdW-DF2 missed our pass mark (the same).", "Against 15 barriers of small molecules on Ru, Rh, Ir and NiAl, derived from measurements (three are those of functionals that match molecular beams, one of them RPBE), the mean absolute error was 0.41 eV (46% of the mean size) in rev-vdW-DF2, 0.50 (55%) in r²SCAN+rVV10, 0.35 (39%) in optB88-vdW and 0.16 (18%) in RPBE. On average rev-vdW-DF2 put the 7 from the gas 0.56 eV (77%) too low, the 5 splittings on the surface 0.29 eV (31%) too low and the 3 recombinations 0.28 eV (22%) too high. In rev-vdW-DF2, 29 differences between them of over 0.2 eV (0.87 on average) were 58% off, and 86% had the right sign. So rev-vdW-DF2 missed our pass mark (0.2 eV and 25%, with differences under 50% off and 85% right in sign). RPBE met it. Trends between faces are barely tested. No measured case had a halogen, a precursor or a large ligand, or was on Mo or a silicide.", "Against 9 binding energies of H, O and small molecules on Ru, Rh and Ir, derived from measurements, the mean absolute error was 0.33 eV (29% of the mean size) in rev-vdW-DF2, 0.49 (43%) in r²SCAN+rVV10, 0.33 (29%) in optB88-vdW and 0.29 (25%) in RPBE. In rev-vdW-DF2, all of them were too strong. RPBE's error is mostly that of NH₃ and two alkanes, which it binds too weakly or not at all. In rev-vdW-DF2, 7 differences between them of over 0.2 eV (0.61 on average) were 25% off, and 100% had the right sign. So rev-vdW-DF2 missed our pass mark (0.2 eV and 25%, with differences under 50% off and 85% right in sign). Trends between faces are barely tested. No measured case had a halogen, a precursor or a large ligand, or was on Mo or a compound."], "this_network": {"fragments": 67, "steps": {"with a saddle": 95, "with no saddle on their lowest proposed path": 1, "with an estimated top": 3}, "layers": 13}, "how_steps_are_given": "Each functional's list is the reaction energy and the barrier (electronic, in eV), and log10 of the rate constant per second at 200, 300 and 400 °C. All are for the bare face, and count from reactants that lie apart, so crowding changes them. A rate is the constant times each reactant's coverage, and a landing's is for one site at its dose's pressure. The bonds and the prefactor are rev-vdW-DF2's, and the prefactor goes with the electronic barrier at 300 °C. The lists of fastest steps rank only scissions, chosen transfers and desorption, and not additions or most other reverse steps, which may be faster.", "cycle": {"simulation": "rev-vdW-DF2's at 375 °C", "outcome": "self-limited growth", "its last cycle's balance for each Ru atom, to two figures, without traces but with side reactions, which an endless supply of gas can make huge": "RuCp2(g) + 5.7e+06 HCOOH(g) → Ru(s) + 5.6e+06 CO2(g) + 8600 CO(g) + 5.6e+06 H2(g) + 8600 H2O(g)", "route": "One closed route along that cycle's net flows, for one unit of Ru. Others run beside it, so its net reaction needn't be the balance.", "net": {"reaction": "RuCp2(g) + 10 HCOOH(g) → Ru(s) + 20 CO(g) + 15 H2(g)", "electronic energy, and free energy at 200, 300 and 400 °C with each gas at 1 bar, in eV": {"rev-vdW-DF2": [23.41, 3.37, 0.01, -3.36], "r²SCAN+rVV10": [25.54, 5.5, 2.14, -1.23], "optB88-vdW": [21.62, 1.58, -1.78, -5.15], "RPBE": [20.04, -0.01, -3.36, -6.74]}, "agreement": "The functionals disagree on the sign at 300 °C, where they differ by up to 5.50 eV, or 302% of its mean size.", "by_other_methods": {"about": "Enthalpy at 298 K, partly from measurement. The gases and the solid's free atoms are in each method, in Gaussians, with rev-vdW-DF2's vibrations. The atoms condense by their elements' measured enthalpies of sublimation (CRC Handbook, 2000), and a compound forms from its elements in rev-vdW-DF2. It has no spin–orbit coupling, whose lowering of a heavy atom would put deposition further downhill. No rate or simulation uses it. Against the tabulated enthalpies of 12 reductions of gaseous halides and oxides by H₂, the mean absolute error was 0.46 eV (20% of the mean size) in ωB97M-V, 0.55 (23%) in ωB97M(2) and 0.35 (15%) in CCSD(T). So ωB97M-V missed our pass mark (0.5 eV and 15%). On the 26 reactions by which the slabs' methods were checked, the mean absolute error was 0.72 eV (21% of the mean size) in ωB97M-V, 0.85 (25%) in ωB97M(2) and 0.32 (9.4%) in CCSD(T). On the 3 that burn ligands, the mean absolute error was 1.68 eV (2.7% of the mean size) in ωB97M-V, 1.68 (2.7%) in ωB97M(2) and 0.32 (2.1%) in CCSD(T) (on the 1 that gave a value). No scored case had Rh or Ir.", "enthalpy_at_25_°C_eV": {"CCSD(T)": 13.5, "ωB97M-V": 14.69, "ωB97M(2)": 14.64}}}, "doses": [{"dose": "RuCp2", "sum": "RuCp2(g) → Ru(s) + 5/2 CCHCHC* + 5/2 H2(g)", "steps": [{"step": "RuCp2(g) → RuCp2*", "rev-vdW-DF2": [-1.32, 0.0, 3.7, 3.7, 3.6], "r²SCAN+rVV10": [-1.63, 0.0, 3.7, 3.7, 3.6], "optB88-vdW": [-1.25, 0.0, 3.7, 3.7, 3.6], "RPBE": [0.31, 0.31, -3.1, -2.4, -1.9]}, {"step": "RuCp2* → Ru(cyclo[CCHCHCHCH])(Cp)* + H*", "rev-vdW-DF2": [-3.0, 0.38, 10.4, 10.9, 11.2], "r²SCAN+rVV10": [-3.18, 0.38, 10.5, 10.9, 11.2], "optB88-vdW": [-2.92, 0.46, 9.6, 10.2, 10.6], "RPBE": [-2.24, 0.53, 8.9, 9.6, 10.1], "bonds_at_the_saddle": "C–H 1.55 Å", "log10_prefactor": 14.2}, {"step": "Ru(cyclo[CCHCHCHCH])(Cp)* → Ru(Cp)* + cyclo[CCHCHCHCH]*", "rev-vdW-DF2": [-0.05, 0.61, 7.0, 8.0, 8.7], "r²SCAN+rVV10": [-0.06, 0.65, 6.6, 7.7, 8.4], "optB88-vdW": [-0.01, 0.65, 6.5, 7.6, 8.4], "RPBE": [-0.11, 0.68, 6.2, 7.4, 8.2], "bonds_at_the_saddle": "Ru–C 2.63 Å", "log10_prefactor": 13.3}, {"step": "Ru(Cp)* → Ru* + (Cp)*", "note": "Its top is the highest of several saddles.", "rev-vdW-DF2": [-0.21, 4.6, 5.9, 6.8], "r²SCAN+rVV10": [-0.23, 4.7, 5.9, 6.8], "optB88-vdW": [-0.03, 0.83, 3.7, 5.1, 6.1], "RPBE": [0.5, 1.37, -2.0, 0.4, 2.1], "bonds_at_the_saddle": "Ru–C 2.92 Å", "log10_prefactor": 12.4}, {"step": "(Cp)* → cyclo[CCHCHCHCH]* + H*", "rev-vdW-DF2": [0.01, 0.65, 7.5, 8.5, 9.2], "r²SCAN+rVV10": [-0.04, 0.68, 7.2, 8.2, 9.0], "optB88-vdW": [0.06, 0.69, 7.1, 8.1, 8.9], "RPBE": [0.04, 0.68, 7.2, 8.2, 9.0], "bonds_at_the_saddle": "C–H 1.65 Å", "log10_prefactor": 14.2}, {"step": "cyclo[CCHCHCHCH]* → CHCHCHCCH*", "times": "2", "rev-vdW-DF2": [-0.46, 0.46, 8.4, 9.3, 9.8], "r²SCAN+rVV10": [-0.54, 0.48, 8.2, 9.1, 9.7], "optB88-vdW": [-0.4, 0.49, 8.1, 9.0, 9.6], "RPBE": [-0.42, 0.47, 8.4, 9.2, 9.8], "bonds_at_the_saddle": "C–C 1.89 Å", "log10_prefactor": 13.3}, {"step": "CHCHCHCCH* → CHCCHCHC* + H*", "times": "2", "rev-vdW-DF2": [-0.4, 0.37, 10.4, 10.9, 11.3], "r²SCAN+rVV10": [-0.46, 0.38, 10.2, 10.8, 11.2], "optB88-vdW": [-0.36, 0.38, 10.2, 10.8, 11.2], "RPBE": [-0.41, 0.36, 10.4, 11.0, 11.4], "bonds_at_the_saddle": "C–H 1.61 Å", "log10_prefactor": 14.2}, {"step": "CHCCHCHC* → CCHCHC* + CH*", "times": "2", "rev-vdW-DF2": [-1.01, 0.57, 7.2, 8.2, 9.0], "r²SCAN+rVV10": [-1.15, 0.56, 7.3, 8.3, 9.0], "optB88-vdW": [-0.9, 0.65, 6.3, 7.5, 8.3], "RPBE": [-0.92, 0.62, 6.7, 7.8, 8.5], "bonds_at_the_saddle": "C–C 1.89 Å", "log10_prefactor": 13.2}, {"step": "CH* → C* + H*", "rev-vdW-DF2": [-0.12, 0.9, 5.1, 6.6, 7.6], "r²SCAN+rVV10": [-0.23, 0.88, 5.3, 6.8, 7.8], "optB88-vdW": [-0.03, 1.01, 4.0, 5.7, 6.8], "RPBE": [-0.03, 0.97, 4.4, 6.0, 7.1], "bonds_at_the_saddle": "C–H 1.47 Å", "log10_prefactor": 14.5}, {"step": "CH* + C* → CHC*", "rev-vdW-DF2": [1.05, 1.58, -3.8, -0.8, 1.3], "r²SCAN+rVV10": [1.2, 1.72, -5.2, -2.0, 0.2], "optB88-vdW": [0.97, 1.55, -3.5, -0.6, 1.4], "RPBE": [0.96, 1.52, -3.1, -0.3, 1.7], "bonds_at_the_saddle": "C–C 1.92 Å", "log10_prefactor": 13.1}, {"step": "2 CHC* → CCHCHC*", "times": "1/2", "rev-vdW-DF2": [-0.2, 1.27, -0.8, 1.6, 3.3], "r²SCAN+rVV10": [-0.11, 1.41, -2.3, 0.4, 2.2], "optB88-vdW": [-0.28, 1.22, -0.3, 2.0, 3.6], "RPBE": [-0.21, 1.32, -1.3, 1.1, 2.9], "bonds_at_the_saddle": "C–C 2.02 Å", "log10_prefactor": 12.8}, {"step": "2 H* → H2*, with no saddle by assumption", "times": "5/2", "note": "Many starts of H2* fell apart as they relaxed on the learned potential PET-MAD, so the simulation lets it split and rejoin with no saddle, beside any path that has one. DFT didn't test that.", "reaction_energy_eV": {"rev-vdW-DF2": 0.81, "r²SCAN+rVV10": 0.92}}, {"step": "H2* → H2(g)", "times": "5/2", "rev-vdW-DF2": [0.53, 0.53, 9.0, 9.9, 10.5], "r²SCAN+rVV10": [0.68, 0.68, 7.4, 8.6, 9.4], "optB88-vdW": [0.47, 0.47, 9.6, 10.4, 10.9], "RPBE": [0.32, 0.32, 11.3, 11.8, 12.1], "log10_prefactor": 14.6}, {"step": "Ru* → Ru(s)", "reaction_energy_eV": {"rev-vdW-DF2": -0.82, "r²SCAN+rVV10": -0.86, "optB88-vdW": -0.75, "RPBE": -0.7}}]}, {"dose": "HCOOH", "sum": "5/2 CCHCHC* + 10 HCOOH(g) → 20 CO(g) + 25/2 H2(g)", "steps": [{"step": "CCHCHC* → 2 CHC*", "times": "5/2", "rev-vdW-DF2": [0.2, 1.47, -1.1, 1.5, 3.4], "r²SCAN+rVV10": [0.11, 1.52, -1.6, 1.1, 3.0], "optB88-vdW": [0.28, 1.5, -1.4, 1.2, 3.1], "RPBE": [0.21, 1.53, -1.7, 1.0, 2.9], "bonds_at_the_saddle": "C–C 2.02 Å", "log10_prefactor": 14.5}, {"step": "HCOOH(g) → HCOOH*", "times": "10", "rev-vdW-DF2": [-1.08, 0.0, 5.1, 5.0, 5.0], "r²SCAN+rVV10": [-1.36, 0.0, 5.1, 5.0, 5.0], "optB88-vdW": [-1.06, 0.0, 5.1, 5.0, 5.0], "RPBE": [0.0, 0.0, -0.2, -0.1, 0.1]}, {"step": "HCOOH* → COOH* + H*", "times": "10", "rev-vdW-DF2": [-0.79, 0.09, 13.0, 13.1, 13.1], "r²SCAN+rVV10": [-0.85, 0.06, 13.0, 13.1, 13.1], "optB88-vdW": [-0.7, 0.17, 12.5, 12.7, 12.8], "RPBE": [-0.85, 0.04, 13.0, 13.1, 13.1], "bonds_at_the_saddle": "C–H 1.34 Å", "log10_prefactor": 13.9}, {"step": "COOH* → CO* + OH*", "times": "10", "rev-vdW-DF2": [-1.0, 0.55, 8.4, 9.4, 10.2], "r²SCAN+rVV10": [-1.09, 0.59, 8.0, 9.1, 9.9], "optB88-vdW": [-0.99, 0.47, 9.3, 10.1, 10.8], "RPBE": [-0.98, 0.36, 10.5, 11.1, 11.6], "bonds_at_the_saddle": "C–O 1.68 Å", "log10_prefactor": 14.3}, {"step": "CHC* → CH* + C*", "times": "5", "rev-vdW-DF2": [-1.05, 0.52, 7.7, 8.6, 9.2], "r²SCAN+rVV10": [-1.2, 0.52, 7.7, 8.6, 9.2], "optB88-vdW": [-0.97, 0.58, 7.0, 8.1, 8.8], "RPBE": [-0.96, 0.55, 7.3, 8.3, 9.0], "bonds_at_the_saddle": "C–C 1.92 Å", "log10_prefactor": 13.2}, {"step": "OH* + C* → COH*", "times": "5", "rev-vdW-DF2": [0.77, 1.79, -5.8, -2.5, -0.2], "r²SCAN+rVV10": [0.98, 2.01, -8.2, -4.5, -1.9], "optB88-vdW": [0.73, 1.74, -5.4, -2.1, 0.2], "RPBE": [0.52, 1.57, -3.6, -0.6, 1.4], "bonds_at_the_saddle": "C–O 1.99 Å", "log10_prefactor": 13.2}, {"step": "COH* → CO* + H*", "times": "5", "rev-vdW-DF2": [-0.59, 0.97, 4.7, 6.2, 7.3], "r²SCAN+rVV10": [-0.64, 1.03, 4.1, 5.7, 6.8], "optB88-vdW": [-0.6, 1.02, 4.2, 5.8, 6.9], "RPBE": [-0.6, 1.04, 3.9, 5.6, 6.7], "bonds_at_the_saddle": "O–H 1.34 Å", "log10_prefactor": 14.7}, {"step": "OH* → H* + O*", "times": "5", "rev-vdW-DF2": [-0.59, 0.73, 6.9, 7.9, 8.7], "r²SCAN+rVV10": [-0.61, 0.83, 5.9, 7.1, 8.0], "optB88-vdW": [-0.55, 0.77, 6.4, 7.6, 8.4], "RPBE": [-0.6, 6.8, 7.8, 8.6], "bonds_at_the_saddle": "O–H 1.35 Å", "log10_prefactor": 14.4}, {"step": "CH* + O* → HCO*", "times": "5", "rev-vdW-DF2": [1.33, 1.9, -7.3, -3.7, -1.2], "r²SCAN+rVV10": [1.44, 2.04, -8.8, -5.0, -2.3], "optB88-vdW": [1.26, 1.81, -6.4, -3.0, -0.6], "RPBE": [1.3, 1.89, -7.3, -3.7, -1.2], "bonds_at_the_saddle": "C–O 1.90 Å", "log10_prefactor": 12.9}, {"step": "HCO* → CO* + H*", "times": "5", "rev-vdW-DF2": [-0.67, 0.53, 9.0, 9.8, 10.4], "r²SCAN+rVV10": [-0.71, 0.48, 9.5, 10.3, 10.8], "optB88-vdW": [-0.6, 0.59, 8.3, 9.2, 9.9], "RPBE": [-0.81, 0.52, 9.1, 9.9, 10.5], "bonds_at_the_saddle": "C–H 1.49 Å", "log10_prefactor": 14.5}, {"step": "CO* → CO(g)", "times": "20", "rev-vdW-DF2": [2.19, 2.19, -6.9, -2.9, -0.2], "r²SCAN+rVV10": [2.37, 2.37, -8.8, -4.5, -1.5], "optB88-vdW": [2.07, 2.07, -5.6, -1.8, 0.7], "RPBE": [1.63, 1.63, -0.9, 2.0, 4.0], "log10_prefactor": 16.3}, {"step": "2 H* → H2*, with no saddle by assumption", "times": "25/2", "values": "as above"}, {"step": "H2* → H2(g)", "times": "25/2", "values": "as above"}]}]}, "competing_reactions": {"fastest_steps_of_each_reactant_and_ligand": {"RuCp2*": [{"step": "RuCp2* → Ru(cyclo[CCHCHCHCH])(Cp)* + H*", "values": "as above"}, {"step": "RuCp2* → RuCp2(g)", "rev-vdW-DF2": [1.32, 1.32, 2.4, 4.8, 6.4], "r²SCAN+rVV10": [1.63, 1.63, -0.9, 2.1, 4.1], "optB88-vdW": [1.25, 1.25, 3.2, 5.4, 7.0], "RPBE": [-0.31, 0.0, 13.0, 13.1, 13.1], "log10_prefactor": 16.4}, {"step": "RuCp2* → Ru(Cp)* + (Cp)*", "rev-vdW-DF2": [-3.06, 1.25, 0.1, 2.3, 3.9], "r²SCAN+rVV10": [-3.21, 1.27, -0.1, 2.1, 3.7], "optB88-vdW": [-2.98, 1.22, 0.4, 2.5, 4.1], "RPBE": [-2.39, 1.23, 0.3, 2.5, 4.0], "bonds_at_the_saddle": "Ru–C 2.27 Å", "log10_prefactor": 13.3}], "HCOOH*": [{"step": "HCOOH* → COOH* + H*", "values": "as above"}, {"step": "HCOOH* → HCOO* + H*", "rev-vdW-DF2": [-1.04, 0.43, 11.5, 12.1, 12.5], "r²SCAN+rVV10": [-1.08, 0.55, 10.2, 11.0, 11.6], "optB88-vdW": [-1.08, 0.4, 11.8, 12.3, 12.7], "RPBE": [-1.32, 0.07, 13.0, 13.1, 13.1], "bonds_at_the_saddle": "O–H 1.33 Å", "log10_prefactor": 15.9}, {"step": "HCOOH* → HCO* + OH*", "rev-vdW-DF2": [-1.13, 0.24, 11.3, 11.7, 12.0], "r²SCAN+rVV10": [-1.23, 0.3, 10.6, 11.2, 11.5], "optB88-vdW": [-1.1, 0.21, 11.6, 12.0, 12.2], "RPBE": [-1.01, 0.12, 12.6, 12.8, 12.9], "bonds_at_the_saddle": "C–O 1.92 Å", "log10_prefactor": 13.8}, {"step": "HCOOH* → HCOOH(g)", "rev-vdW-DF2": [1.08, 1.08, 6.8, 8.7, 10.1], "r²SCAN+rVV10": [1.36, 1.36, 3.8, 6.3, 8.0], "optB88-vdW": [1.06, 1.06, 7.0, 8.9, 10.1], "RPBE": [0.0, 0.0, 13.0, 13.1, 13.1], "log10_prefactor": 18.2}], "(Cp)*": [{"step": "(Cp)* → cyclo[CCHCHCHCH]* + H*", "values": "as above"}, {"step": "(Cp)* → CHCHCHCHCH*", "rev-vdW-DF2": [-0.06, 0.56, 7.4, 8.4, 9.1], "r²SCAN+rVV10": [-0.18, 0.58, 7.2, 8.2, 8.9], "optB88-vdW": [0.01, 0.6, 7.0, 8.1, 8.8], "RPBE": [-0.07, 0.58, 7.2, 8.2, 9.0], "bonds_at_the_saddle": "C–C 1.94 Å", "log10_prefactor": 13.3}]}, "the_precursor_alone": {"about": "One dose and purge of the precursor on the clean face at 400 °C, in rev-vdW-DF2's simulation.", "gases_given_off_less_taken_up_per_nm2": {"H2(g)": 4.5, "RuCp2(g)": -1.8}, "left_on_each_nm2": {"CCHCHC*": 4.4, "C2*": 0.072}, "one_of_its_routes": "RuCp2(g) → Ru(s) + 5/2 CCHCHC* + 5/2 H2(g)", "steps": [{"step": "RuCp2(g) → RuCp2*", "values": "as above"}, {"step": "RuCp2* → Ru(cyclo[CCHCHCHCH])(Cp)* + H*", "values": "as above"}, {"step": "Ru(cyclo[CCHCHCHCH])(Cp)* → Ru(Cp)* + cyclo[CCHCHCHCH]*", "values": "as above"}, {"step": "Ru(Cp)* → Ru* + (Cp)*", "values": "as above"}, {"step": "(Cp)* → cyclo[CCHCHCHCH]* + H*", "values": "as above"}, {"step": "cyclo[CCHCHCHCH]* → CHCHCHCCH*", "times": "2", "values": "as above"}, {"step": "CHCHCHCCH* → CHCCHCHC* + H*", "times": "2", "values": "as above"}, {"step": "CHCCHCHC* → CCHCHC* + CH*", "times": "2", "values": "as above"}, {"step": "CH* → C* + H*", "values": "as above"}, {"step": "CH* + C* → CHC*", "values": "as above"}, {"step": "2 CHC* → CCHCHC*", "times": "1/2", "values": "as above"}, {"step": "2 H* → H2*, with no saddle by assumption", "times": "5/2", "values": "as above"}, {"step": "H2* → H2(g)", "times": "5/2", "values": "as above"}, {"step": "Ru* → Ru(s)", "values": "as above"}]}, "by_thermodynamics": {"about": "Each reactant's most favourable overall reaction by itself or with the film, whatever its rate, among the calculated solids and this network's gases, by rev-vdW-DF2's free energy at 300 °C.", "RuCp2": {"reaction": "RuCp2(g) → Ru(s) + 15/2 C(s) + 5/2 CH4(g)", "electronic energy, and free energy at 200, 300 and 400 °C with each gas at 1 bar, in eV": {"rev-vdW-DF2": [-4.56, -5.42, -5.58, -5.74], "r²SCAN+rVV10": [-4.64, -5.5, -5.66, -5.82], "optB88-vdW": [-4.73, -5.59, -5.76, -5.91], "RPBE": [-3.37, -4.23, -4.39, -4.54]}, "agreement": "The functionals agree on the sign at 300 °C, where they differ by up to 1.37 eV, or 26% of its mean size."}, "HCOOH": {"reaction": "HCOOH(g) → 3/4 CO2(g) + 1/4 CH4(g) + 1/2 H2O(g)", "electronic energy, and free energy at 200, 300 and 400 °C with each gas at 1 bar, in eV": {"rev-vdW-DF2": [-0.48, -0.78, -0.84, -0.9], "r²SCAN+rVV10": [-0.51, -0.81, -0.87, -0.93], "optB88-vdW": [-0.5, -0.8, -0.86, -0.92], "RPBE": [-0.62, -0.92, -0.98, -1.04]}, "agreement": "The functionals agree on the sign at 300 °C, where they differ by up to 0.14 eV, or 16% of its mean size."}}, "decomposition_in_the_gas": {"method": "Single points in Gaussian bases in our DFT code, on PBE0-D3(BJ) structures, for the single steps that a search with the learned potential OrbMol-v2 found likeliest. Saddles have transition-state theory's rates, and bonds that break without one a ceiling, from rejoining at every collision. The rates are for 10 Pa of the vapour in 100 Pa of N2, and are forward ones alone, so less is lost where the products rejoin. Surfaces, chains and routes of several steps aren't counted, and can be far faster. Against 5 measured rates of silanes' and aluminium alkyls' eliminations at high pressure, the rates were off by a mean factor of 18.1 in ωB97M-V, 19.8 in PBE0-D3(BJ) and 86.0 in r²SCAN-D4. As free-energy barriers, in ωB97M-V, 8 differences between them of over 0.2 eV (0.68 on average) were 29% off, and 100% had the right sign. So ωB97M-V missed our pass mark (tenfold, with differences under 50% off and 85% right in sign). No transition metal's rate was checked, nor the slowing at low pressure. These rates aren't in the simulation.", "RuCp2": {"fastest_at_400_°C": "RuCp2 → Ru(cyclo[CCHCHCHCH])Cp + H", "log10 of a ceiling on the calculated channels' forward rate per second at 200, 300 and 400 °C": {"ωB97M-V": [-35.8, -26.4, -19.7], "PBE0-D3(BJ)": [-33.4, -24.4, -18.0], "r²SCAN-D4": [-32.1, -23.3, -17.1], "ωB97M(2)": [-35.1, -25.8, -19.2], "CCSD(T)": [-34.8, -25.5, -19.0]}}, "HCOOH": {"fastest_at_400_°C": "HCOOH → H2O + CO", "log10 of the calculated channels' forward rate per second at 200, 300 and 400 °C": {"ωB97M-V": [-18.4, -13.1, -9.4], "PBE0-D3(BJ)": [-18.0, -12.8, -9.1], "r²SCAN-D4": [-16.7, -11.7, -8.2], "ωB97M(2)": [-18.3, -13.0, -9.3], "CCSD(T)": [-18.4, -13.1, -9.3]}}}}, "simulated_growth": {"about": "Simulated every 25 °C. Growth is the metal's atoms a nm² in the last cycle, and counts from 0.15. It's unlimited, as in chemical vapour deposition, if it's over 30 or if a dose of the precursor by itself still deposits over a quarter as much after 200 to 1,900 s of it, on the shared steps, which lack any traps or routes that this cycle's add. That deposit may then still be changing, by tenfold or more. What one reactant deposits otherwise is named at about that share, and etching is a net loss of the metal. Such rates assume an endless supply of gas. Self-limited growth needn't be saturated, since the cycle may clear the residues that stop a reactant by itself. A window is where growth is self-limited, the metal's share of the deposit is within 9 at.% of the film's, the precursor doesn't go on depositing with its residues, and no foreign solid is named. One is named only if it's favoured at the end of every dose (in unlimited growth, of the precursor's), among the elements and the incomplete set of compounds, nearly all binary, that were calculated. The face also has to hold over one atom a nm² of each of its foreign elements, even if only in whole ligands, so a solid may be favoured within a window too. Of several, the one that gains most for each of its atoms is named, though another may be more stable. All four functionals put every checked deposition from a halide, a carbonyl or RuO4 too far uphill, by about half of its enthalpy's mean size, so a lack of growth, or etching, may be false even where they agree.", "doubt": "The precursor's carbon has no sink in the model's main runs, so any that stays shuts the face, and limits the growth by assumption. A lack of deposition by the precursor alone, or a window's upper end, is therefore no sign that it's stable. In the other limit, if its carbon can also become graphite with no barrier, which may be too easy, the precursor alone first goes on depositing at 325 °C in rev-vdW-DF2. Only bare C atoms and chains become graphite, so any other fragments can jam the face, and delay that by over 100 K. Whether rev-vdW-DF2 has a window rests on which adsorbates are assumed to crowd each other.", "rev-vdW-DF2": {"outcomes": {"50 to 300 °C": "no growth of Ru, with solid C favoured", "325 °C": "self-limited growth, with solid C favoured", "350 to 650 °C": "self-limited growth"}, "°C": [100, 150, 200, 250, 300, 350, 400], "Ru in a cycle": [0, 0, 0, 0, 0.056, 1.5, 1.9], "Ru from the precursor alone, with no sink for its carbon": [0, 0, 0, 0, 0, 0, 0], "Ru from the precursor alone, if its residues can form solids, and its carbon graphite, with no barrier": [0, 0, 0, 0, 0.011, 2.7, 3.6], "C left in broken ligands by its first dose": [16, 17, 17, 18, 18, 18, 18], "at_300_°C_where_the_cycles_give_no_growth": {"left_on_each_nm2": {"O*": 7.6, "CCHCHC*": 4.3, "C*": 0.17}, "most_limiting_step": "CCHCHC* → 2 CHC*, in the dose and purge of HCOOH. Its barrier on the bare face is 1.47 eV. Made ten times faster both ways, it raises the growth a few cycles later from 0.056 to 0.35, the most of 38 tried that pile up no residue. Over the last 20 of 200 more cycles the mean growth is 0.35 with that haste, and 0.056 without."}}, "r²SCAN+rVV10": {"outcomes": {"50 to 350 °C": "no growth of Ru, with solid C favoured", "375 to 400 °C": "self-limited growth, with solid C favoured", "425 to 650 °C": "self-limited growth"}, "°C": [100, 150, 200, 250, 300, 350, 400], "Ru in a cycle": [0, 0, 0, 0, 0, 0.14, 1.2], "Ru from the precursor alone, with no sink for its carbon": [0, 0, 0, 0, 0, 0, 0], "Ru from the precursor alone, if its residues can form solids, and its carbon graphite, with no barrier": [0, 0, 0, 0, 0, 0.19, 2.9], "C left in broken ligands by its first dose": [16, 17, 17, 17, 18, 18, 18], "at_350_°C_where_the_cycles_give_no_growth": {"left_on_each_nm2": {"O*": 7.3, "CCHCHC*": 4.1, "C*": 0.42}, "most_limiting_step": "CCHCHC* → 2 CHC*, in the dose and purge of HCOOH. Its barrier on the bare face is 1.52 eV. Made ten times faster both ways, it raises the growth a few cycles later from 0.14 to 0.5, the most of 39 tried that pile up no residue. Over the last 20 of 200 more cycles the mean growth is 0.5 with that haste, and 0.14 without."}}, "optB88-vdW": {"outcomes": {"50 to 300 °C": "no growth of Ru, with solid C favoured", "325 to 350 °C": "self-limited growth, with solid C favoured", "375 to 650 °C": "self-limited growth"}, "°C": [100, 150, 200, 250, 300, 350, 400], "Ru in a cycle": [0, 0, 0, 0, 0.051, 1.4, 2.0], "Ru from the precursor alone, with no sink for its carbon": [0, 0, 0, 0, 0, 0, 0], "Ru from the precursor alone, if its residues can form solids, and its carbon graphite, with no barrier": [0, 0, 0, 0, 0, 2.7, 5.4], "C left in broken ligands by its first dose": [16, 16, 18, 18, 18, 18, 18], "at_300_°C_where_the_cycles_give_no_growth": {"left_on_each_nm2": {"O*": 7.7, "CCHCHC*": 4.3, "C*": 0.12}, "most_limiting_step": "CCHCHC* → 2 CHC*, in the dose and purge of HCOOH. Its barrier on the bare face is 1.50 eV. Made ten times faster both ways, it raises the growth a few cycles later from 0.051 to 0.19, the most of 38 tried that pile up no residue. Over the last 20 of 200 more cycles the mean growth is 0.19 with that haste, and 0.051 without."}}, "RPBE": {"outcomes": {"50 to 650 °C": "no growth of Ru"}, "°C": [100, 150, 200, 250, 300, 350, 400], "Ru in a cycle": [0, 0, 0, 0, 0, 0, 0], "Ru from the precursor alone, with no sink for its carbon": [0, 0, 0, 0, 0, 0, 0], "Ru from the precursor alone, if its residues can form solids, and its carbon graphite, with no barrier": [0, 0, 0, 0, 0, 0, 0], "C left in broken ligands by its first dose": [0, 0, 0, 0, 0, 0, 0], "at_400_°C_where_the_cycles_give_no_growth": {"left_on_each_nm2": {"O*": 7.9}, "most_limiting_step": "RuCp2* → Ru(cyclo[CCHCHCHCH])(Cp)* + H*, in the dose and purge of RuCp2. Its barrier on the bare face is 0.53 eV. Made ten times faster both ways, it raises the growth a few cycles later from 0.00037 to 0.0037, the most of 29 tried that pile up no residue. Over the last 20 of 200 more cycles the mean growth is 0.0037 with that haste, and 0.00037 without."}}, "rev-vdW-DF2, if every adsorbate crowds every other": {"50 to 375 °C": "no growth of Ru, with solid C favoured", "400 °C": "self-limited growth, with solid C favoured", "425 °C": "self-limited growth", "450 to 475 °C": "no growth of Ru", "500 to 650 °C": "self-limited growth"}}, "one_simulated_cycle": {"about": "Cycle 3 of rev-vdW-DF2's simulation at 375 °C, on each nm². Only the largest amounts are given.", "doses": [{"dose": "RuCp2", "gases_given_off_less_taken_up": {"H2(g)": 4.7, "CO(g)": 2.2, "RuCp2(g)": -1.7}, "left_after_its_purge": {"CCHCHC*": 3.9, "C*": 0.61}}, {"dose": "HCOOH", "gases_given_off_less_taken_up": {"HCOOH(g)": -9700000, "H2(g)": 9700000, "CO2(g)": 9700000, "CO(g)": 15000, "H2O(g)": 15000}, "left_after_its_purge": {"O*": 3.0, "C*": 1.4}}]}, "simulated_window_up_to_400_°C": {"rev-vdW-DF2": "350 to 400 °C", "r²SCAN+rVV10": "none", "optB88-vdW": "375 to 400 °C", "RPBE": "none", "agreement": "The functionals disagree on whether there is one.", "rev-vdW-DF2, if every adsorbate crowds every other": "none", "what the precursor's own deposition leaves of each window if its carbon can also become graphite with no barrier": {"rev-vdW-DF2": "none", "optB88-vdW": "none"}, "caveat": "Within rev-vdW-DF2's window, a long dose of the precursor by itself favours solid C. It might go on decomposing on that solid, which the model can't show, so a real window may end far lower.", "solids_within_a_cycle": "At 375 °C rev-vdW-DF2 favours solid C after RuCp2, by 0.74 eV an atom. The model keeps such atoms on top, for another dose to remove, so a real film may be less pure, or that solid.", "self-limited growth, without the window's other conditions": {"rev-vdW-DF2": "325 to 400 °C", "r²SCAN+rVV10": "375 to 400 °C", "optB88-vdW": "325 to 400 °C", "RPBE": "none"}}}